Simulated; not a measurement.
{"material": "amorphous SiO₂/largely crystalline HfO₂ with an oxide layer of 75% Zr and 25% Sn", "family": "dipole layers between amorphous silica and largely crystalline hafnia", "design": {"dopant": "Zr", "codopant": "Sn", "share": 25}, "added_cations_1e14_per_cm2": {"Sn": 1.81, "Zr": 5.44}, "method": "Learned potentials made this structure. NEP89 quenched the two films, and PET-MAD relaxed them, and then, with every mass set to 25 u, melted the middle of the stack at 5000 K, held it at 3200 K for 4.5 ps, cooled it to 1400 K in 9 ps and then to 100 K, and relaxed it. r²SCAN at 500 eV (PAW, Γ point, dipole correction) then relaxed it for up to 12 steps, towards 0.12 eV/Å. Atoms tagged 0 stayed where the potentials put them, and those tagged 2 moved as one body. The undoped stacks' and crystalline oxides' values were calculated beforehand in the DFT code, with the same PAW files. A threshold shift is the vacuum step of a blank, which is the same stack with a layer of HfO₂, less this stack's.", "check_against_measurements": "This method missed its check: for six elements, differences between mean shifts were 0.32 V off, where 0.25 was allowed and predicting no change gives 0.44. That supports a large change's direction, and not its size. The other quantities are unchecked. No measured shift was compared for Sn. No measured shift was compared for Zr.", "limits": "There is no silicon channel, gate metal or fixed charge, and the layer was put at the interface by hand. The potentials have no explicit long-range electrostatics. PET-MAD's energies favour large dipoles more than r²SCAN's do, so it probably exaggerates differences between layers. The slab's free faces can set its gap. The melt's height is fixed by an assumed volume for each oxide, which the added thickness mostly repeats.", "note": "This is one small glass. Its step scatters from glass to glass by 0.6 to 1.2 V, depending on the layer, so only the mean of many is a prediction. A state's shares are as the DFT code divides it among the atoms, and another division would give other shares.", "zero_of_the_shifts": "The blank only adds HfO₂ to HfO₂, which should shift nothing, yet its vacuum step lies 0.26 ± 0.05 V from that of the stack with no layer, for an unknown cause. So the zero of these shifts is unsure by about that much, and those from the blank were mostly more negative than the measured ones. This layer's mean shift is negative from the blank and positive from the stack with no layer, so the calculation doesn't show which way it moves a threshold.", "threshold_shift_of_all_cells_V": {"mean": -0.15, "standard_error": 0.069, "cells": 124, "mean_from_the_stack_with_no_layer": 0.107}, "r2SCAN": {"vacuum_step_hafnia_less_silica_eV": -0.513, "slab_gap_eV": 1.039, "highest_filled_state_shares": {"O": 0.96, "Si": 0.0, "Hf": 0.04, "Zr": 0.0, "Sn": 0.0}, "lowest_empty_state_shares": {"O": 0.55, "Si": 0.04, "Hf": 0.0, "Zr": 0.0, "Sn": 0.41}, "threshold_shift_V": -1.095, "largest_force_left_eV_per_angstrom": 1.701, "dopants": {"Sn": {"effective_coordination_number": 4.54, "oxygen_bond_angstrom": 2.042, "share_of_its_oxygens_on_Si": 0.6, "share_of_its_oxygens_on_Hf": 0.4}, "Zr": {"effective_coordination_number": 5.29, "oxygen_bond_angstrom": 2.1, "share_of_its_oxygens_on_Si": 0.3, "share_of_its_oxygens_on_Hf": 0.63}}, "Si_O_Si_bridges": 43, "oxygens_on_one_Si": 11, "O_O_bonds": 0}, "structure_from_the_learned_potentials": {"cell_angstrom": [10.5, 10.5, 29.0], "elements": "O O O Si O Si O Si O O O Si Si O Si O Si O O Si O O O Si Si O O O Si Si O Si O Si O Si O Si O Si O O Si O Si O O O O Si O O O O O O O O O O Si O Si O Si O O O O O Si O Hf Hf O Hf O O O O O O Hf O Hf Hf O Hf O Hf O O O O O Hf Hf Hf O O Hf O Hf O O O O Hf Hf O O O Hf O O O Hf O O Hf O O O Hf O O O O O O Hf O Hf O O O Hf O O Hf O O Hf O O O O Zr Zr Zr O O O O O Zr O Zr O Sn O O O Zr Sn O O O", "tags": "111010011010001111101001000000111001010101100100101101010011110010001110222112122122121111221112111212121121212122121122212221212111212212121221111111111111111111111111", "positions_angstrom": [[2.605, 5.711, 9.822], [4.22, 1.875, 12.219], [4.558, 0.699, 9.779], [3.048, 6.274, 8.371], [5.667, 5.549, 9.582], [3.704, 4.766, 5.906], [3.866, 1.414, 7.416], [5.29, 1.404, 11.09], [7.136, 7.913, 12.312], [5.513, 8.206, 5.291], [3.87, 0.815, 16.215], [8.765, 9.824, 6.224], [5.03, 0.634, 8.233], [2.208, 0.648, 5.467], [7.453, 6.313, 12.794], [6.221, 0.045, 11.518], [5.618, 7.078, 8.959], [9.694, 10.233, 11.854], [8.797, 1.823, 9.623], [8.962, 6.721, 6.415], [2.549, 7.086, 12.02], [8.94, 5.704, 7.694], [10.147, 10.12, 5.379], [2.26, 5.58, 11.416], [7.987, 1.631, 8.21], [7.657, 6.452, 5.444], [0.04, 3.918, 8.852], [5.44, 9.821, 7.341], [5.764, 9.775, 5.734], [8.961, 4.293, 8.491], [1.074, 5.812, 13.872], [6.0, 8.882, 11.53], [0.61, 1.396, 8.575], [3.611, 1.467, 5.816], [2.461, 5.691, 5.303], [3.483, 7.864, 13.136], [8.666, 0.412, 7.413], [6.539, 4.45, 10.477], [1.766, 6.825, 7.549], [0.61, 10.3, 8.936], [6.324, 6.992, 7.488], [8.012, 4.45, 9.788], [10.418, 5.097, 12.978], [6.371, 1.542, 8.283], [6.106, 6.777, 5.883], [1.167, 0.795, 13.095], [8.414, 3.063, 7.561], [5.112, 5.533, 5.48], [1.393, 10.279, 10.418], [1.471, 6.856, 5.94], [6.13, 8.238, 9.993], [9.822, 9.384, 9.213], [4.819, 0.511, 5.139], [6.931, 6.03, 14.278], [8.879, 8.308, 6.82], [4.85, 3.792, 14.006], [3.632, 4.993, 7.526], [3.628, 3.132, 5.493], [0.668, 5.212, 11.511], [6.679, 5.228, 11.877], [0.557, 0.581, 11.635], [4.558, 8.687, 12.201], [1.202, 9.896, 5.886], [1.726, 8.403, 5.406], [3.669, 3.175, 13.115], [1.096, 9.805, 7.49], [4.09, 7.516, 8.569], [7.354, 10.024, 5.407], [6.013, 2.888, 10.679], [0.398, 2.135, 11.062], [10.368, 2.408, 9.571], [10.402, 6.494, 5.673], [4.168, 9.412, 23.427], [9.425, 9.407, 23.439], [5.315, 0.659, 23.861], [3.153, 9.444, 19.64], [1.759, 4.091, 20.207], [0.388, 2.407, 22.042], [4.37, 2.751, 17.781], [5.64, 5.91, 22.042], [5.311, 4.161, 23.856], [1.773, 7.64, 20.136], [4.164, 5.908, 23.426], [8.171, 2.407, 21.856], [2.819, 2.678, 16.335], [1.506, 0.659, 22.324], [7.035, 4.221, 20.116], [0.667, 7.514, 18.432], [1.882, 2.368, 18.277], [8.493, 6.014, 19.776], [0.391, 9.408, 22.044], [8.166, 5.91, 21.855], [4.293, 0.64, 19.529], [9.503, 4.132, 20.02], [4.258, 7.746, 19.829], [1.5, 7.657, 22.32], [5.871, 4.155, 18.375], [3.262, 2.39, 19.755], [7.024, 7.699, 20.202], [2.874, 0.663, 23.8], [0.422, 0.737, 18.54], [0.068, 7.653, 23.854], [3.264, 5.847, 19.733], [5.31, 7.659, 23.858], [6.588, 0.473, 16.03], [9.757, 2.393, 18.215], [8.129, 0.659, 23.818], [5.684, 7.671, 18.25], [4.165, 2.408, 23.429], [1.771, 0.65, 20.197], [2.914, 5.905, 21.837], [9.574, 0.644, 20.046], [1.502, 4.157, 22.322], [2.919, 9.419, 21.839], [4.336, 4.065, 20.002], [5.646, 9.412, 22.047], [8.294, 2.346, 19.733], [7.282, 6.135, 18.197], [2.871, 4.16, 23.795], [9.422, 2.404, 23.439], [0.386, 5.906, 22.039], [9.541, 7.868, 19.689], [8.125, 7.659, 23.812], [6.756, 4.159, 22.338], [0.068, 4.156, 23.857], [6.841, 2.268, 18.305], [2.918, 2.406, 21.838], [10.154, 3.589, 13.517], [2.872, 7.661, 23.79], [0.911, 3.66, 16.366], [8.226, 9.515, 19.695], [1.382, 0.858, 16.163], [9.42, 5.905, 23.438], [4.162, 9.22, 17.675], [8.124, 4.158, 23.812], [8.174, 9.416, 21.856], [0.443, 4.073, 18.588], [0.072, 0.656, 23.859], [1.644, 9.492, 18.197], [6.76, 0.66, 22.341], [8.348, 8.158, 15.783], [5.645, 2.409, 22.048], [6.755, 7.66, 22.339], [1.855, 5.756, 18.276], [4.224, 6.704, 13.929], [4.667, 5.828, 18.301], [6.83, 9.469, 18.171], [4.965, 5.433, 15.222], [2.641, 9.648, 16.131], [0.354, 1.952, 14.492], [3.094, 4.326, 12.074], [9.645, 5.601, 15.777], [2.865, 8.89, 14.272], [9.375, 0.804, 15.058], [9.934, 5.865, 18.289], [8.315, 10.05, 16.168], [6.394, 4.53, 16.452], [5.466, 0.718, 17.577], [1.377, 7.603, 16.463], [1.197, 5.65, 15.804], [9.047, 6.002, 12.766], [9.464, 9.919, 17.868], [2.546, 2.689, 14.25], [7.87, 6.25, 16.109], [9.65, 8.413, 10.979], [5.736, 7.174, 16.348], [3.155, 4.802, 16.007], [7.078, 0.653, 20.305]]}, "structure_after_r2SCAN": {"cell_angstrom": [10.5, 10.5, 29.0], "elements": "O O O Si O Si O Si O O O Si Si O Si O Si O O Si O O O Si Si O O O Si Si O Si O Si O Si O Si O Si O O Si O Si O O O O Si O O O O O O O O O O Si O Si O Si O O O O O Si O Hf Hf O Hf O O O O O O Hf O Hf Hf O Hf O Hf O O O O O Hf Hf Hf O O Hf O Hf O O O O Hf Hf O O O Hf O O O Hf O O Hf O O O Hf O O O O O O Hf O Hf O O O Hf O O Hf O O Hf O O O O Zr Zr Zr O O O O O Zr O Zr O Sn O O O Zr Sn O O O", "tags": "111010011010001111101001000000111001010101100100101101010011110010001110222112122122121111221112111212121121212122121122212221212111212212121221111111111111111111111111", "positions_angstrom": [[2.66, 5.765, 9.828], [4.484, 2.101, 12.187], [4.571, 0.798, 9.792], [3.048, 6.274, 8.371], [5.724, 5.72, 9.625], [3.704, 4.766, 5.906], [3.866, 1.414, 7.416], [5.432, 1.63, 10.974], [7.668, 8.306, 11.81], [5.513, 8.206, 5.291], [4.358, 1.173, 15.864], [8.765, 9.824, 6.224], [5.03, 0.634, 8.233], [2.208, 0.648, 5.467], [7.782, 6.678, 12.528], [6.534, 0.348, 11.252], [5.623, 7.189, 8.916], [10.13, 10.09, 12.196], [8.78, 1.819, 9.638], [8.962, 6.721, 6.415], [3.001, 7.412, 11.818], [8.94, 5.704, 7.694], [10.147, 10.12, 5.379], [2.524, 5.848, 11.47], [7.987, 1.631, 8.21], [7.657, 6.452, 5.444], [0.04, 3.918, 8.852], [5.44, 9.821, 7.341], [5.764, 9.775, 5.734], [8.961, 4.293, 8.491], [1.796, 6.091, 13.691], [6.28, 9.228, 11.213], [0.547, 1.312, 8.629], [3.611, 1.467, 5.816], [2.461, 5.691, 5.303], [3.906, 8.093, 13.008], [8.666, 0.412, 7.413], [6.633, 4.645, 10.445], [1.766, 6.825, 7.549], [0.725, 10.238, 8.992], [6.324, 6.992, 7.488], [8.099, 4.527, 9.8], [10.792, 5.542, 13.229], [6.371, 1.542, 8.283], [6.106, 6.777, 5.883], [1.571, 1.05, 13.058], [8.414, 3.063, 7.561], [5.112, 5.533, 5.48], [1.563, 10.318, 10.423], [1.471, 6.856, 5.94], [6.224, 8.48, 9.747], [10.008, 9.143, 9.441], [4.819, 0.511, 5.139], [7.448, 6.461, 14.031], [8.879, 8.308, 6.82], [5.271, 4.026, 13.951], [3.632, 4.993, 7.526], [3.628, 3.132, 5.493], [0.907, 5.61, 11.624], [6.993, 5.538, 11.754], [0.864, 0.658, 11.699], [5.109, 8.846, 12.184], [1.202, 9.896, 5.886], [1.726, 8.403, 5.406], [4.06, 3.498, 13.029], [1.096, 9.805, 7.49], [4.09, 7.516, 8.569], [7.354, 10.024, 5.407], [6.095, 3.11, 10.57], [0.401, 2.116, 11.063], [10.354, 2.404, 9.582], [10.402, 6.494, 5.673], [4.734, 9.751, 23.043], [9.991, 9.746, 23.055], [5.881, 0.998, 23.477], [3.74, 9.766, 19.301], [2.328, 4.487, 19.803], [0.954, 2.746, 21.659], [4.956, 3.1, 17.404], [6.206, 6.25, 21.658], [5.877, 4.501, 23.472], [2.296, 7.998, 19.704], [4.73, 6.247, 23.042], [8.737, 2.746, 21.472], [3.341, 3.004, 16.058], [2.072, 0.998, 21.941], [7.602, 4.501, 19.762], [1.087, 8.037, 18.051], [2.432, 2.787, 17.951], [9.031, 6.327, 19.406], [0.957, 9.748, 21.66], [8.732, 6.25, 21.472], [4.838, 0.989, 19.115], [10.07, 4.55, 19.592], [4.805, 8.04, 19.446], [2.066, 7.997, 21.937], [6.439, 4.486, 18.049], [3.844, 2.754, 19.404], [7.553, 8.061, 19.809], [3.44, 1.003, 23.416], [1.019, 1.07, 18.162], [0.634, 7.992, 23.47], [3.751, 6.204, 19.306], [5.876, 7.998, 23.474], [7.045, 0.634, 15.608], [10.322, 2.717, 17.87], [8.695, 0.998, 23.434], [6.246, 7.995, 17.898], [4.731, 2.747, 23.045], [2.339, 0.997, 19.789], [3.48, 6.244, 21.454], [10.12, 0.943, 19.614], [2.068, 4.496, 21.938], [3.485, 9.759, 21.455], [4.902, 4.456, 19.606], [6.212, 9.751, 21.664], [8.828, 2.639, 19.352], [7.738, 6.4, 17.919], [3.437, 4.499, 23.411], [9.988, 2.744, 23.055], [0.952, 6.245, 21.655], [10.08, 8.086, 19.395], [8.691, 7.999, 23.428], [7.322, 4.499, 21.954], [0.634, 4.495, 23.473], [7.408, 2.603, 17.903], [3.484, 2.746, 21.454], [10.451, 3.939, 13.367], [3.438, 8.0, 23.406], [1.31, 4.028, 16.039], [8.802, 9.825, 19.373], [1.828, 1.222, 15.978], [9.986, 6.244, 23.054], [4.772, 9.545, 17.294], [8.69, 4.497, 23.428], [8.74, 9.756, 21.472], [0.977, 4.404, 18.198], [0.638, 0.995, 23.475], [2.277, 9.83, 17.839], [7.326, 0.999, 21.958], [9.077, 8.418, 15.427], [6.211, 2.748, 21.664], [7.321, 7.999, 21.955], [2.246, 6.127, 17.859], [4.569, 6.926, 13.85], [5.13, 6.156, 17.781], [7.509, 9.788, 17.771], [5.477, 5.769, 15.159], [3.167, 10.021, 15.835], [0.691, 2.363, 14.388], [3.494, 4.629, 11.996], [10.163, 5.966, 14.768], [3.291, 9.219, 14.008], [9.822, 1.064, 14.849], [10.282, 6.249, 17.531], [8.788, 10.252, 15.952], [7.091, 4.843, 16.103], [6.013, 1.086, 17.173], [1.842, 7.988, 16.097], [1.782, 6.021, 15.635], [9.451, 6.715, 12.335], [10.208, 9.979, 17.572], [2.869, 3.016, 14.056], [8.5, 6.524, 15.849], [9.779, 8.404, 11.243], [6.463, 7.493, 16.011], [3.634, 5.083, 15.81], [7.636, 0.971, 19.903]]}, "run_times": ["melt and quench of 2 cells with the learned potential PET-MAD, 64 runs (168 atoms): 4,384 to 7,392 s each on 4 vCPUs (AMD EPYC).", "r²SCAN relaxation, 128 runs (168 atoms): 112 to 1,447 s each on 16 vCPUs (AMD EPYC, Intel Xeon).", "HSE06 single point, 4 runs (168 atoms): 461 to 690 s each on 16 vCPUs (AMD EPYC, Intel Xeon)."]}